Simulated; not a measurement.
{"what": "The passage of one Re atom through monolayer 1T-PtS₂ with two S vacancies, one in each face and as close as they can be.", "series": ["Metals through monolayer 1T-PtS₂ with two S vacancies, one in each face and as close as they can be (the metal changes)", "Re through openings in monolayer 1T-PtS₂ (the opening changes)", "Re through sheets with two chalcogen vacancies, one in each face and as close as they can be (the sheet changes)"], "method": "Plane-wave PAW DFT in our DFT code, with a smooth cutoff about 570 eV, Gaussian smearing of 0.01 eV, a dipole correction and a search for lower electronic states at each minimum and top. Structures, and every value that names no other method, are from r²SCAN+rVV10 on Γ alone, at its own lattice constant. The values of HSE06+rVV10, rev-vdW-DF2, RPBE are single points at those structures, and not their own minima or saddles. HSE06's rVV10 has our DFT code's own fitted damping. RPBE has no dispersion. Each value under energies includes the change that r²SCAN+rVV10 gave on a Γ-centred 3×3 k-mesh. The periodic cell is neutral, with one guest, and the sheet free-standing, with no substrate, metal film or field. Energies are static, with no zero-point or thermal terms, and with collinear spin and no spin–orbit coupling.", "search": "The learned potential PET-MAD-S 1.6 proposed the structures: it dropped the atom on up to ten spots of each face (or of one, where they're alike) and put it at 16 random places in the sheet, all within 3.3 Å of the defect's middle, and relaxed 14 ways through, of which 1 had its minima relaxed in DFT. The minima and tops given here were then relaxed in r²SCAN+rVV10, with every atom free and the cell fixed, the tops by a climbing elastic band. The atom was also dropped into the widest channel, and straight over the potential's best landing, in r²SCAN+rVV10 itself. The path is the lowest over all those hops, which may be joined through copies by symmetry. Hops that looked far lower than the highest weren't climbed. No path was tried on which the atom stays behind in place of one of the sheet's, so a lower route may exist.", "lab_check": "The barriers are unchecked, as we found no measured one for a metal's passage through a known opening. Against related measurements, mostly on supported sheets or bulk crystals, r²SCAN+rVV10 missed two of our marks. Taking a top under the free atom's energy plus 0.3 eV as passable, it gave 4 of 5 reported outcomes (3 of them inferred with DFT's help), but not the only one that was blocked, Au at bilayer silica. For K on graphene it gave a binding 46% (0.46 eV) stronger, and a height just over 7% lower, than those on graphite, against marks of 25% and 7%. It met our marks on 6 bond lengths in graphene's holes (1.2% off on average; 4 are EXAFS fits of N-doped carbon powders) and on adatoms' sites and magnetism (5 of 6 right, but not Co's site).", "known_errors": "The search can miss a lower path or minimum. A second one, with other random starts and twice the effort, moved 5 of 58 random cases' barriers by over 0.1 eV: one down by 0.4 eV (53%), and four up by 8 to 14%. Another learned potential led DFT to a barrier over 0.1 eV lower in 2 of 27 (by 4 to 5%), and to such a deeper minimum in 1 of 28 (by 7% of its binding). Cells about twice as large moved 10 barriers by 0.05 eV on average (1.5% of their mean, but 45% of the smallest), and their binding energies by up to 7%, though the cases that depend most on the k-mesh weren't among them. In 4 cases VASP, on the same structures, differed by up to 0.02 eV in the barrier (at most 8%) and up to 0.13 eV in the binding energy (29% of that one).", "definitions": "A minimum counts if the guest has pulled none of the sheet's atoms from its place and lies within 4.1 Å of the defect's axis, or else only where no other was found. A landing is the lowest such one that an atom dropped from that side relaxed into, which can lie within the sheet, or at which the proposed paths stopped at over 1.8 Å from the middle on that side, if the way from there has the same top. A barrier is the path's top over that landing, so it leaves out the energy to get away again afterwards. The binding energy is the free atom's and the empty sheet's, less that of the deepest minimum that counts, which needn't lie on the path. A height is over the sheet's middle plane, as that lies about the atom. The solid metal is hcp Re.", "doubts": ["Some of these results are doubtful; see the notes after them."], "empty_sheet": {"cell": "Pt16S30", "unstrained_lattice_constant_A": 3.524, "faces_are_alike": true, "widest_straight_channel_radius_to_the_nuclei_A": 1.9, "cell_moment_muB": {"r²SCAN+rVV10": 0.0, "HSE06+rVV10": 0.0, "rev-vdW-DF2": 0.0, "RPBE": 0.0}, "highest_filled_and_lowest_empty_level_from_the_upper_vacuum_eV": {"r²SCAN+rVV10": [-6.14, -5.29], "HSE06+rVV10": [-6.33, -5.17]}, "about": "This is the lowest form that was found from starts near the plain cut. One whose atoms have hopped to other sites could be lower.", "largest_move_as_the_opening_relaxed_A": 0.17}, "free_atom_moment_muB": {"r²SCAN+rVV10": 5.0, "HSE06+rVV10": 5.0, "rev-vdW-DF2": 5.0, "RPBE": 5.0}, "outcome": "A trap lies on the path, out of which the atom has to climb about 2.7 eV in r²SCAN+rVV10, more than the barrier from above.", "energies": {"barrier_from_above_eV": {"r²SCAN+rVV10": 0.79, "HSE06+rVV10": 0.8, "rev-vdW-DF2": 0.54, "RPBE": 0.52}, "binding_energy_eV": {"r²SCAN+rVV10": 5.86, "HSE06+rVV10": 5.57, "rev-vdW-DF2": 5.71, "RPBE": 4.66}, "top_over_the_free_atom_eV": {"r²SCAN+rVV10": -4.46, "HSE06+rVV10": -4.3, "rev-vdW-DF2": -4.24, "RPBE": -3.27}, "top_over_the_deepest_minimum_eV": {"r²SCAN+rVV10": 1.4, "HSE06+rVV10": 1.26, "rev-vdW-DF2": 1.47, "RPBE": 1.39}, "deepest_minimum_over_the_solid_metal_eV": {"r²SCAN+rVV10": 2.1}, "top_over_the_solid_metal_eV": {"r²SCAN+rVV10": 3.5}}, "agreement": {"barrier_from_above": "The 4 functionals span 0.28 eV (35% of r²SCAN+rVV10's value), and agree on the sign.", "binding_energy": "The 4 functionals span 1.20 eV (20% of r²SCAN+rVV10's value), and agree on the sign.", "top_over_the_free_atom": "The 4 functionals span 1.19 eV (27% of r²SCAN+rVV10's value), and agree on the sign."}, "landing_from_above": {"height_A": 1.4, "nearest_neighbours_A": {"Pt": [2.48, 2.48, 2.48]}, "guest_hirshfeld_moment_muB": 2.87, "guest_bader_charge_e": 0.72, "largest_move_of_a_sheet_atom_A": 0.18, "cell_moment_muB": {"r²SCAN+rVV10": 3.0, "HSE06+rVV10": 3.0, "rev-vdW-DF2": 3.0, "RPBE": 3.0}, "highest_filled_and_lowest_empty_level_from_the_upper_vacuum_eV": {"r²SCAN+rVV10": [-5.82, -4.86], "HSE06+rVV10": [-6.08, -4.67]}}, "deepest_minimum": {"height_A": 0.66, "nearest_neighbours_A": {"S": [2.24, 2.25, 2.27], "Pt": [2.5, 2.61, 2.77]}, "guest_hirshfeld_moment_muB": 1.27, "guest_bader_charge_e": 1.17, "sheet_bonds_opened": ["Pt–S from 2.41 to 3.41 Å", "Pt–S from 2.41 to 3.69 Å", "Pt–S from 2.41 to 3.59 Å"], "sheet_bonds_made": ["Pt–Pt from 3.18 to 2.63 Å", "Pt–Pt from 3.39 to 2.71 Å"], "largest_move_of_a_sheet_atom_A": 1.05, "cell_moment_muB": {"r²SCAN+rVV10": 3.0, "HSE06+rVV10": 3.0, "rev-vdW-DF2": 3.0, "RPBE": 3.0}, "highest_filled_and_lowest_empty_level_from_the_upper_vacuum_eV": {"r²SCAN+rVV10": [-5.65, -5.38], "HSE06+rVV10": [-5.96, -5.31]}}, "top_of_the_path": {"height_A": 1.2, "nearest_neighbours_A": {"S": [2.4, 2.65], "Pt": [2.44, 2.54, 2.82]}, "guest_hirshfeld_moment_muB": 2.51, "guest_bader_charge_e": 0.96, "sheet_bonds_opened": ["Pt–S from 2.41 to 3.48 Å"], "largest_move_of_a_sheet_atom_A": 0.99, "cell_moment_muB": {"r²SCAN+rVV10": 3.0, "HSE06+rVV10": 3.0, "rev-vdW-DF2": 3.0, "RPBE": 3.0}, "highest_filled_and_lowest_empty_level_from_the_upper_vacuum_eV": {"r²SCAN+rVV10": [-5.82, -5.39], "HSE06+rVV10": [-6.12, -5.26]}, "energy_of_bending_the_sheet_alone_eV": 2.27}, "lower_minimum_with_an_atom_of_the_sheet_out_of_its_place": {"under_the_deepest_that_counts_eV": 1.21, "height_A": 0.06, "from_the_axis_A": 1.86, "nearest_neighbours_A": {"S": [2.31, 2.37, 2.42, 2.43], "Pt": [2.46]}, "sheet_bonds_opened": ["Pt–S from 2.41 to 4.88 Å", "Pt–S from 2.41 to 3.52 Å", "Pt–S from 2.35 to 3.48 Å", "Pt–S from 2.35 to 3.38 Å"], "sheet_bonds_made": ["Pt–Pt from 3.18 to 2.55 Å", "Pt–Pt from 3.39 to 2.55 Å"]}, "path": {"about": "From above to below, in r²SCAN+rVV10, without the finer mesh. Energies count from the landing from above, and the images' include the smearing's entropy.", "steps": [{"minimum_eV": 0.0, "height_A": 1.4, "nearest_neighbours_A": {"Pt": [2.48, 2.48, 2.48]}}, {"hop": "climbed", "top_eV": 0.91, "images_height_A": [1.4, 1.35, 1.35, 1.2, 0.69], "images_eV": [0.0, 0.34, 0.89, 0.91, 0.34], "images_cell_moment_muB": [3.0, 3.0, 3.0, 3.0, 3.0]}, {"minimum_eV": 0.34, "height_A": 0.69, "nearest_neighbours_A": {"S": [2.29, 2.34], "Pt": [2.41, 2.56, 2.78]}}, {"hop": "climbed", "top_eV": 0.35, "images_height_A": [0.69, 0.75, 0.75, 0.78, 0.7, 0.47, 0.29, 0.17, 0.06], "images_eV": [0.34, 0.35, 0.12, -0.09, -0.34, -1.0, -1.58, -1.71, -1.76], "images_cell_moment_muB": [3.0, 1.0, 3.0, 3.0, 3.0, 3.0, 3.0, 3.0, 3.0]}, {"minimum_eV": -1.76, "height_A": 0.06, "nearest_neighbours_A": {"S": [2.31, 2.37, 2.42, 2.43], "Pt": [2.46]}}, {"hop": "not climbed, as it looked far lower than the highest"}, {"minimum_eV": -0.67, "height_A": 0.4, "nearest_neighbours_A": {"S": [2.17, 2.26, 2.3], "Pt": [2.34, 2.68, 3.06]}}, {"hop": "climbed", "top_eV": -0.01, "images_height_A": [0.4, 0.74, 0.91, 1.02, 0.91, 0.66], "images_eV": [-0.67, -0.4, -0.23, -0.01, -0.46, -0.55], "images_cell_moment_muB": [1.0, 1.0, 1.0, 1.0, 1.0, 3.0]}, {"minimum_eV": -0.55, "height_A": 0.66, "nearest_neighbours_A": {"S": [2.24, 2.25, 2.27], "Pt": [2.5, 2.61, 2.77]}}, {"hop": "climbed", "top_eV": -0.41, "images_height_A": [0.66, 0.34, 0.0, -0.19, -0.06], "images_eV": [-0.55, -0.41, -0.84, -1.1, -1.76], "images_cell_moment_muB": [3.0, 1.0, 1.0, 3.0, 3.0]}, {"minimum_eV": -1.76, "height_A": -0.06, "nearest_neighbours_A": {"S": [2.31, 2.37, 2.42, 2.43], "Pt": [2.46]}}, {"hop": "climbed", "top_eV": 0.35, "images_height_A": [-0.06, 0.04, -0.1, -0.56, -0.75, -0.69], "images_eV": [-1.76, -1.42, -1.75, -0.52, 0.35, 0.34], "images_cell_moment_muB": [3.0, 1.0, 3.0, 3.0, 1.0, 3.0], "its_dips_relaxed": [{"minimum_eV": -1.76, "height_A": -0.06, "nearest_neighbours_A": {"S": [2.31, 2.37, 2.42, 2.43], "Pt": [2.46]}}]}, {"minimum_eV": 0.34, "height_A": -0.69, "nearest_neighbours_A": {"S": [2.29, 2.34], "Pt": [2.41, 2.56, 2.78]}}, {"hop": "a copy of another by symmetry", "top_eV": 0.91, "images_height_A": [-0.69, -1.2, -1.35, -1.35, -1.4], "images_eV": [0.34, 0.91, 0.89, 0.34, 0.0], "images_cell_moment_muB": [3.0, 3.0, 3.0, 3.0, 3.0]}, {"minimum_eV": 0.0, "height_A": -1.4, "nearest_neighbours_A": {"Pt": [2.48, 2.48, 2.48]}}], "crosses_this_far_from_the_axis_A": 2.5}, "structures": {"about": "Cartesian positions in Å, from r²SCAN+rVV10, of the guest and of 24 of the sheet's atoms about its way.", "cell": [[14.094, 0.0, 0.0], [-7.047, 12.206, 0.0], [0.0, 0.0, 16.0]], "empty": ["Pt -0.80 1.38 0.00", "Pt -2.62 4.54 0.00", "S -0.84 3.47 1.19", "S -2.58 2.47 -1.19", "Pt 0.80 -1.38 0.00", "S 2.58 -2.47 1.19", "S 0.84 -3.47 -1.19", "Pt 2.59 1.50 -0.08", "S 4.33 0.50 1.22", "S 2.55 -0.49 -1.29", "Pt 0.87 4.53 -0.05", "S 2.60 3.50 1.22", "S 0.85 2.45 -1.29", "S -0.89 5.57 -1.29", "Pt 4.35 -1.51 -0.05", "S 4.42 2.55 -1.22", "Pt -4.35 1.51 0.05", "S -2.55 0.49 1.29", "S -4.33 -0.50 -1.22", "S -4.38 3.56 1.29", "Pt -0.87 -4.53 0.05", "Pt -2.59 -1.50 0.08", "S -0.85 -2.45 1.29", "S -2.60 -3.50 -1.22"], "landing_from_above": ["Re 0.92 0.53 1.42", "Pt -0.92 1.49 0.06", "Pt -2.64 4.57 -0.01", "S -0.88 3.56 1.22", "S -2.71 2.55 -1.29", "Pt 0.83 -1.54 0.06", "S 2.64 -2.55 1.22", "S 0.85 -3.62 -1.29", "Pt 2.67 1.54 -0.02", "S 4.40 0.50 1.24", "S 2.56 -0.50 -1.22", "Pt 0.87 4.56 -0.03", "S 2.63 3.56 1.24", "S 0.85 2.46 -1.22", "S -0.88 5.58 -1.28", "Pt 4.38 -1.53 -0.03", "S 4.51 2.60 -1.32", "Pt -4.40 1.52 0.03", "S -2.63 0.50 1.30", "S -4.34 -0.50 -1.22", "S -4.40 3.57 1.26", "Pt -0.88 -4.57 0.03", "Pt -2.59 -1.50 0.08", "S -0.88 -2.53 1.30", "S -2.60 -3.50 -1.22"], "deepest_minimum": ["Re -2.10 2.13 0.79", "Pt 0.03 0.89 0.41", "Pt -2.74 4.70 -0.02", "S -1.00 3.94 1.54", "S -2.74 2.62 -1.30", "Pt 0.83 -1.58 -0.02", "S 2.61 -2.52 1.17", "S 0.82 -3.62 -1.37", "Pt 2.62 1.54 -0.07", "S 4.34 0.51 1.22", "S 2.53 -0.49 -1.26", "Pt 0.82 4.58 0.05", "S 2.60 3.54 1.24", "S 0.77 2.47 -1.11", "S -0.92 5.63 -1.24", "Pt 4.35 -1.50 -0.05", "S 4.42 2.55 -1.29", "Pt -4.51 1.59 -0.07", "S -1.77 0.07 1.70", "S -4.25 -0.50 -1.10", "S -4.47 3.60 1.25", "Pt -0.91 -4.61 -0.08", "Pt -2.51 -1.58 0.18", "S -0.78 -2.69 1.26", "S -2.67 -3.49 -1.25"], "top_of_the_path": ["Re 0.43 1.39 1.06", "Pt -1.11 0.80 -0.74", "Pt -2.59 4.51 0.08", "S -0.69 3.48 1.44", "S -2.67 2.52 -1.32", "Pt 0.73 -1.24 0.11", "S 2.56 -2.46 1.26", "S 0.89 -3.56 -1.22", "Pt 2.70 1.59 -0.05", "S 4.39 0.56 1.25", "S 2.53 -0.45 -1.17", "Pt 0.88 4.54 0.00", "S 2.66 3.58 1.26", "S 0.89 2.44 -1.33", "S -0.89 5.55 -1.20", "Pt 4.34 -1.49 0.02", "S 4.57 2.62 -1.30", "Pt -4.41 1.53 -0.01", "S -2.53 0.52 1.06", "S -4.42 -0.51 -1.28", "S -4.38 3.53 1.29", "Pt -0.86 -4.50 0.06", "Pt -2.68 -1.53 0.05", "S -0.91 -2.42 1.28", "S -2.62 -3.53 -1.23"]}, "notes_on_the_results": {"doubts": ["The finer k-mesh moved r²SCAN+rVV10's barrier from 0.91 to 0.79 eV, so it probably depends on the cell's size too."]}, "run_times": ["relaxation with r²SCAN+rVV10 in our DFT code (3 atoms): 8 s on 8 vCPUs (AMD EPYC).", "starting structures, relaxed by the learned potential PET-MAD-S 1.6 (46 atoms): 41 s on 4 vCPUs (AMD EPYC).", "r²SCAN+rVV10 relaxations in our DFT code, with searches for lower electronic states, 30 runs (46 to 47 atoms): 76 to 896 s each on 16 vCPUs (AMD EPYC, AMD EPYC 9755, Intel Xeon, Intel Xeon 6975P-C).", "a search for resting places and paths, by the learned potential PET-MAD-S 1.6 (47 atoms): 1,274 s on 8 vCPUs (AMD EPYC).", "r²SCAN+rVV10 climbing elastic band in our DFT code, with a search for lower electronic states at its top, 5 runs (47 atoms): 726 to 3,546 s each on 16 vCPUs (AMD EPYC, Intel Xeon).", "single points in our DFT code, with searches for lower electronic states, by r²SCAN+rVV10, rev-vdW-DF2, RPBE, 5 runs (1 to 47 atoms): 37 to 634 s each on 16 vCPUs (AMD EPYC, AMD EPYC 9755, Intel Xeon).", "HSE06+rVV10 single point in our DFT code, started from r²SCAN+rVV10's, with searches for lower electronic states, 3 runs (47 atoms): 24 to 37 s each on one H100.", "single points in our DFT code, with searches for lower electronic states, by r²SCAN+rVV10 (46 atoms): 205 s on 16 vCPUs (AMD EPYC 9755).", "HSE06+rVV10 single point in our DFT code, started from r²SCAN+rVV10's, with searches for lower electronic states, 2 runs (1 to 46 atoms): 14 to 42 s each on one H200.", "r²SCAN+rVV10 relaxation of the solid metal in our DFT code (2 atoms): 15 s on 8 vCPUs (AMD EPYC)."]}